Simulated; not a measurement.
{"film": "amorphous InGaZnO₄ of low density (4.75 g/cm³)", "defect": "one H in an oxygen vacancy", "method": "Plane-wave PAW DFT in VASP 6.6.1, with the potentials In_d, Ga_d_GW, Zn, O and H, at 450 eV, in a periodic amorphous cell of about 72 metal atoms, made self-consistent at the one k-point (¼, ¼, ¼). Each run begins with a rough one in PBEsol, which in a charged cell gives a BRMIX warning, as it starts from neutral atoms. Every run is a single point at a structure that r²SCAN relaxed in our DFT code, in a cell that a learned potential had quenched. A defect's structure is a minimum from a search about one site. It needn't be the lowest there, nor its charge the stable one. The cell has one defect for about 100 O, and a uniform background cancels any charge. Its O are matched to the perfect film's by the least movement, which also names any vacant site, and a distance from the defect is from the nearest of that site and its H. r²SCAN and LAK are meta-GGAs, and HSE06 is a screened hybrid. A hyperfine coupling, as ESR or ENDOR sees it, is between the cell's one unpaired electron and a nucleus, with the atoms at rest, scalar relativity and no spin–orbit coupling. It has an isotropic (Fermi contact) part and a dipolar one, and its principal values include both. The core's polarisation is included for O, and left out for the metals. The nuclear g-factors are 5.586 for ¹H, −0.758 for ¹⁷O, 1.231 for ¹¹⁵In, 1.344 for ⁶⁹Ga and 0.350 for ⁶⁷Zn, from PySCF's table. An atom's spin is that within its own sphere, so the atoms' spins add up to less than one, and H's small sphere holds only about 37% of a neutral H atom's. The spread is the share of the atoms over which the spin lies, by the participation ratio of their spins' sizes. The pattern's standard deviation is that in field of all the ESR lines together, resolved splittings included, from the couplings of all the cell's In, Ga and H, taken as those isotopes, over all directions, at a g of 2 and in a much greater field. It isn't one line's width, and where one nucleus gives most of it, ESR may see separate lines. In, Ga and Zn count as bonded to O within 2.65, 2.35 and 2.5 Å, and to H within 2.45, 2.2 and 2.25, and H to O within 1.3.", "film's_making": "The film is modelled by 8 cubic, periodic and stoichiometric cells of 168 atoms, with no surface and no hydrogen of their own. A learned potential cooled each from a melt, at 10 K/ps from 1,900 to 700 K, in a swollen box that it then released, which left it less dense, with wider voids. r²SCAN relaxed the cells to zero pressure, though a cube keeps a shear stress of about 1 GPa, and aged them: it put a vacancy (neutral, and +2) or a proton at each O, or a hydride beside each metal atom, relaxed, undid that and relaxed again, and kept any form that was over 0.04 eV lower with no O–O or metal–metal bond. A wider search can still find lower ones. A sputtered or ALD film isn't made so, and its structure may differ.", "known_errors": "Such a form is almost never the stable one, and many sites have none. Of about 2,100, 99% lay over the mean of the two neighbouring charges in HSE06, and a neutral H atom by 1.7 to 3.2 eV. In eight small radicals in r²SCAN, each element's largest principal values were on average within 3% of those of PySCF with all electrons. In another, whose spin lies in a p orbital of O, r²SCAN's isotropic part there was 50% too large, and HSE06's 4%. At a Zn with spin in its d shell, the core's term that is left out can exceed the isotropic coupling. In six defects' cells in r²SCAN, four k-points moved the largest isotropic coupling by at most 3%, though in three the gap closed, so a larger cell, which wasn't tried, might not hold the electron so. LAK's and HSE06's values are at r²SCAN's structure, and would differ at their own. No second code has repeated a film.", "lab_check": "Against the largest principal values at ten nuclei, of interstitial Zn in ZnSe, H in CaF₂, muonium in MgO and the radicals ZnH, GaO and InO, HSE06's median miss was 5%, with eight within 30%, which passes our bars of 15% and three quarters. r²SCAN's was 5%, and LAK's 6%. But the only Ga and In among them, in GaO and InO, were 46 and 68% too small in HSE06, 30 and 44% in r²SCAN, and 10 and 12% in LAK. We found no measured coupling of a vacancy, or in a film.", "series": "Hyperfine couplings: single H atoms in oxygen vacancies in amorphous InGaZnO₄ of low density (4.75 g/cm³)", "cell": {"name": "cell 1, site 149", "atoms_with_no_defect": "In24 Ga24 Zn24 O96", "side_Å": 13.92, "film's_density_g/cm³": 4.75}, "charge": "0", "hydrogen_is": "H on metal", "metals_about_the_vacant_site_in_the_perfect_film": "In2Zn", "atoms_within_4_Å_of_the_defect_or_described_below,_by_their_numbers_in_this_cell,_xyz_in_Å": "the vacant site: 0.09 0.55 -0.52; H 167: 0.00 0.00 0.00; In 1: 0.48 -0.13 -1.90; In 17: -1.39 -1.29 0.13; Zn 51: 0.96 2.60 -1.46; O 152: -0.05 -2.19 -1.50; O 113: -2.66 0.17 -1.08; O 125: 0.03 -2.59 1.41; O 133: -2.48 -0.33 1.66; O 145: -1.23 0.23 -3.21; Ga 39: -2.07 1.72 -2.32; O 147: 0.25 3.90 -0.40; O 84: -2.41 2.84 -0.83; O 111: 2.12 -0.56 -3.08; O 161: 2.53 2.37 -2.41; In 6: -3.29 1.39 0.62; O 81: -0.80 3.06 -3.01; In 10: 1.19 -3.67 -0.02; O 135: -2.66 -2.94 0.35; In 22: 3.09 4.31 -3.14", "about_this_form": ["In r²SCAN this form's highest filled level lies over the conduction edge or within 0.3 eV of it, so in a larger cell the band may take its electrons.", "The perfect film here is a lower form of the cell, to which the search for this defect led."], "electrons": "one more than O²⁻, OH⁻, H⁻ and H₂ need", "spin's_spread": {"r²SCAN": 0.056, "LAK": 0.053, "HSE06": 0.047}, "atom_with_the_most_spin_in_its_sphere": {"r²SCAN": "In 1", "LAK": "In 1", "HSE06": "In 1"}, "nuclei,_which_are_any_H_and_the_atoms_with_the_most_spin_or_contact_density": [{"nucleus": "¹H of atom 167", "neighbours_(and_how_many_O_each_metal_has)": "In at 1.90 Å (5 O), In at 1.97 Å (3 O); nearest O at 2.65 and 2.88 Å", "spin_in_s,_p_and_d": {"r²SCAN": "0.048 0.002 0.000", "LAK": "0.045 0.002 0.000", "HSE06": "0.044 0.002 0.000"}, "isotropic_coupling_MHz": {"r²SCAN": 189, "LAK": 176, "HSE06": 172}, "principal_values_MHz": {"r²SCAN": [184, 185, 200], "LAK": [170, 172, 187], "HSE06": [165, 167, 183]}}, {"nucleus": "¹¹⁵In of atom 1", "neighbours": "O at 2.06, 2.16 and 2.18 Å; H at 1.97 Å; nearest metal Zn at 2.80 Å", "from_the_defect_Å": 1.59, "in_the_perfect_film": "O at 1.99, 2.03, 2.09 and 2.09 Å; nearest metal In at 3.00 Å", "moved_from_there_Å": 0.47, "spin_in_s,_p_and_d": {"r²SCAN": "0.086 0.059 0.011", "LAK": "0.090 0.067 0.008", "HSE06": "0.105 0.063 0.012"}, "isotropic_coupling_MHz": {"r²SCAN": 2798, "LAK": 2794, "HSE06": 2997}, "principal_values_MHz": {"r²SCAN": [2719, 2728, 2947], "LAK": [2707, 2717, 2959], "HSE06": [2912, 2919, 3161]}}, {"nucleus": "⁶⁷Zn of atom 51", "neighbours": "O at 1.83, 1.85 and 2.40 Å; nearest metal In at 2.80 Å", "from_the_defect_Å": 2.42, "in_the_perfect_film": "O at 1.84, 1.91 and 1.94 Å; nearest metal In at 3.02 Å", "moved_from_there_Å": 0.6, "spin_in_s,_p_and_d": {"r²SCAN": "0.028 0.045 0.022", "LAK": "0.029 0.049 0.020", "HSE06": "0.029 0.046 0.020"}, "isotropic_coupling_MHz": {"r²SCAN": 125, "LAK": 122, "HSE06": 125}, "principal_values_MHz": {"r²SCAN": [112, 121, 143], "LAK": [109, 117, 141], "HSE06": [112, 119, 142]}}, {"nucleus": "¹⁷O of atom 161", "neighbours_(and_how_many_O_each_metal_has)": "Zn at 1.85 Å (3 O), In at 2.06 Å (5 O), In at 2.15 Å (5 O)", "from_the_defect_Å": 3.59, "in_the_perfect_film": "Zn at 1.91 Å (3 O), In at 2.07 Å (5 O), In at 2.19 Å (5 O)", "moved_from_there_Å": 0.45, "spin_in_s,_p_and_d": {"r²SCAN": "0.007 0.060 0.000", "LAK": "0.007 0.062 0.000", "HSE06": "0.007 0.058 0.000"}, "isotropic_coupling_MHz": {"r²SCAN": -60.3, "LAK": -64.0, "HSE06": -57.9}, "principal_values_MHz": {"r²SCAN": [-48.2, -48.6, -84.2], "LAK": [-52.5, -52.9, -86.5], "HSE06": [-45.9, -46.5, -81.3]}}, {"nucleus": "¹¹⁵In of atom 17", "neighbours": "O at 2.10, 2.11, 2.28, 2.29 and 2.32 Å; H at 1.90 Å; nearest metal In at 3.00 Å", "from_the_defect_Å": 1.9, "in_the_perfect_film": "O at 2.10, 2.17, 2.22, 2.28, 2.28 and 2.32 Å; nearest metal In at 3.00 Å", "moved_from_there_Å": 0.23, "spin_in_s,_p_and_d": {"r²SCAN": "0.024 0.019 0.008", "LAK": "0.024 0.021 0.007", "HSE06": "0.027 0.020 0.007"}, "isotropic_coupling_MHz": {"r²SCAN": 727, "LAK": 654, "HSE06": 747}, "principal_values_MHz": {"r²SCAN": [701, 704, 775], "LAK": [629, 631, 703], "HSE06": [720, 722, 798]}}, {"nucleus": "¹⁷O of atom 111", "neighbours_(and_how_many_O_each_metal_has)": "Ga at 1.87 Å (4 O), In at 2.06 Å (3 O), In at 2.18 Å (5 O)", "from_the_defect_Å": 3.45, "in_the_perfect_film": "Ga at 1.88 Å (4 O), In at 1.99 Å (4 O), In at 2.16 Å (5 O)", "moved_from_there_Å": 0.15, "spin_in_s,_p_and_d": {"r²SCAN": "0.006 0.043 0.000", "LAK": "0.005 0.045 0.000", "HSE06": "0.006 0.043 0.000"}, "isotropic_coupling_MHz": {"r²SCAN": -49.9, "LAK": -49.8, "HSE06": -50.9}, "principal_values_MHz": {"r²SCAN": [-41.2, -41.4, -67.2], "LAK": [-41.3, -41.6, -66.3], "HSE06": [-41.6, -42.1, -68.9]}}, {"nucleus": "¹¹⁵In of atom 22", "neighbours": "O at 2.11, 2.12, 2.15, 2.16 and 2.21 Å; nearest metal Ga at 3.00 Å", "from_the_defect_Å": 5.48, "in_the_perfect_film": "O at 2.07, 2.15, 2.17, 2.18 and 2.19 Å; nearest metal Ga at 3.02 Å", "moved_from_there_Å": 0.27, "spin_in_s,_p_and_d": {"r²SCAN": "0.006 0.003 0.001", "LAK": "0.006 0.003 0.001", "HSE06": "0.005 0.002 0.001"}, "isotropic_coupling_MHz": {"r²SCAN": 177, "LAK": 155, "HSE06": 134}, "principal_values_MHz": {"r²SCAN": [173, 174, 184], "LAK": [151, 151, 162], "HSE06": [131, 131, 141]}}], "ESR_pattern's_standard_deviation_mT": {"whole": {"r²SCAN": 297.5, "LAK": 295.2, "HSE06": 317.6}, "without_the_nucleus_that_adds_most": {"r²SCAN": 77.2, "LAK": 69.3, "HSE06": 78.2}}, "run_times": ["r²SCAN single point with spin, and hyperfine couplings, in VASP (168 atoms): 2,591 s on 16 vCPUs (AMD EPYC).", "LAK single point with spin, and hyperfine couplings, in VASP (168 atoms): 2,239 s on 16 vCPUs (AMD EPYC).", "HSE06 single point with spin, and hyperfine couplings, in VASP (168 atoms): 4,578 s on 32 vCPUs (AMD EPYC)."]}